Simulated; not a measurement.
{"material": "amorphous SiO₂/largely crystalline HfO₂ with an oxide layer of 75% Ta and 25% V", "family": "dipole layers between amorphous silica and largely crystalline hafnia", "design": {"dopant": "Ta", "codopant": "V", "share": 25}, "added_cations_1e14_per_cm2": {"Ta": 5.44, "V": 1.81}, "method": "Learned potentials made this structure. NEP89 quenched the two films, and PET-MAD relaxed them, and then, with every mass set to 25 u, melted the middle of the stack at 5000 K, held it at 3200 K for 4.5 ps, cooled it to 1400 K in 9 ps and then to 100 K, and relaxed it. r²SCAN at 500 eV (PAW, Γ point, dipole correction) then relaxed it for up to 12 steps, towards 0.12 eV/Å. Atoms tagged 0 stayed where the potentials put them, and those tagged 2 moved as one body. The undoped stacks' and crystalline oxides' values were calculated beforehand in the DFT code, with the same PAW files. A threshold shift is the vacuum step of a blank, which is the same stack with a layer of HfO₂, less this stack's.", "check_against_measurements": "This method missed its check: for six elements, differences between mean shifts were 0.32 V off, where 0.25 was allowed and predicting no change gives 0.44. That supports a large change's direction, and not its size. The other quantities are unchecked. No measured shift was compared for V.", "limits": "There is no silicon channel, gate metal or fixed charge, and the layer was put at the interface by hand. The potentials have no explicit long-range electrostatics. PET-MAD's energies favour large dipoles more than r²SCAN's do, so it probably exaggerates differences between layers. The slab's free faces can set its gap. The melt's height is fixed by an assumed volume for each oxide, which the added thickness mostly repeats.", "note": "This is one small glass. Its step scatters from glass to glass by 0.6 to 1.2 V, depending on the layer, so only the mean of many is a prediction. A state's shares are as the DFT code divides it among the atoms, and another division would give other shares.", "zero_of_the_shifts": "The blank only adds HfO₂ to HfO₂, which should shift nothing, yet its vacuum step lies 0.26 ± 0.05 V from that of the stack with no layer, for an unknown cause. So the zero of these shifts is unsure by about that much, and those from the blank were mostly more negative than the measured ones. This layer's mean shift is negative from the blank and positive from the stack with no layer, so the calculation doesn't show which way it moves a threshold.", "threshold_shift_of_all_cells_V": {"mean": -0.199, "standard_error": 0.051, "cells": 126, "mean_from_the_stack_with_no_layer": 0.058}, "r2SCAN": {"vacuum_step_hafnia_less_silica_eV": -1.513, "slab_gap_eV": 2.719, "highest_filled_state_shares": {"O": 0.95, "Si": 0.01, "Hf": 0.03, "Ta": 0.01, "V": 0.0}, "lowest_empty_state_shares": {"O": 0.26, "Si": 0.0, "Hf": 0.02, "Ta": 0.03, "V": 0.68}, "threshold_shift_V": 0.131, "largest_force_left_eV_per_angstrom": 0.222, "dopants": {"Ta": {"effective_coordination_number": 4.82, "oxygen_bond_angstrom": 1.928, "share_of_its_oxygens_on_Si": 0.17, "share_of_its_oxygens_on_Hf": 0.43}, "V": {"effective_coordination_number": 3.63, "oxygen_bond_angstrom": 1.712, "share_of_its_oxygens_on_Si": 0.25, "share_of_its_oxygens_on_Hf": 0.25}}, "Si_O_Si_bridges": 44, "oxygens_on_one_Si": 8, "O_O_bonds": 0}, "structure_from_the_learned_potentials": {"cell_angstrom": [10.5, 10.5, 30.0], "elements": "O O O O O O O O Si O Si O O O Si O Si O O Si O Si O O Si Si Si O O O Si O O O Si O Si O O O Si O O O O O O O O Si Si Si Si O Si O O O O Si O O Si O Si O Si O O O Si Si Hf O O Hf Hf O O O O Hf O O O O O Hf O Hf O O O O Hf O O Hf O Hf O Hf O O O O O O Hf O O O O Hf Hf Hf O Hf O O Hf O O O Hf O Hf O O O Hf Hf O O Hf O Hf O O O Hf O Hf O O O O O Ta O O V O Ta O O O Ta O O O O Ta O Ta Ta V O O O O O", "tags": "0010101011011011001010000001111001010101011010001010001011110011101010112121222212122121111211212112121222112222121121221121221221221121111212111111111111111111111111111111", "positions_angstrom": [[5.346, 7.885, 5.613], [6.791, 5.822, 6.014], [6.375, 8.056, 10.057], [0.037, 2.566, 6.829], [5.381, 5.611, 14.384], [3.437, 4.273, 8.248], [7.08, 3.442, 11.708], [1.665, 0.792, 5.861], [2.824, 9.186, 10.707], [6.884, 0.911, 10.462], [1.586, 2.216, 6.623], [7.151, 6.19, 11.865], [1.42, 9.746, 10.024], [2.336, 8.826, 7.36], [8.188, 0.635, 9.526], [1.62, 3.546, 9.897], [7.77, 0.373, 6.462], [4.191, 5.452, 5.99], [7.03, 4.934, 9.652], [1.474, 7.513, 7.836], [3.561, 10.409, 11.448], [8.383, 5.905, 6.283], [7.542, 0.557, 8.058], [5.347, 9.317, 7.81], [9.937, 8.491, 6.073], [5.214, 8.133, 8.924], [2.143, 9.734, 5.999], [0.018, 3.048, 11.931], [1.593, 2.355, 19.062], [3.841, 8.489, 9.678], [10.428, 9.584, 10.712], [5.153, 6.782, 8.009], [8.458, 3.424, 8.149], [2.945, 1.936, 12.96], [2.932, 2.97, 9.063], [10.449, 0.262, 11.868], [5.375, 6.476, 6.412], [7.348, 8.719, 12.503], [8.534, 5.994, 7.909], [2.315, 7.974, 11.672], [9.028, 3.075, 6.651], [5.404, 1.572, 12.388], [9.719, 4.763, 10.048], [8.937, 9.77, 6.163], [4.931, 4.885, 11.504], [9.098, 7.178, 5.537], [3.725, 9.862, 5.558], [1.899, 6.135, 7.056], [9.106, 9.802, 9.777], [8.52, 4.809, 9.019], [6.479, 7.665, 11.634], [2.922, 4.879, 6.817], [5.168, 9.394, 6.181], [10.449, 7.977, 7.528], [8.129, 0.928, 16.279], [0.84, 8.941, 5.294], [4.986, 7.568, 12.298], [9.236, 1.78, 10.085], [8.537, 2.406, 15.632], [9.666, 1.685, 11.674], [6.382, 10.398, 5.748], [2.355, 1.893, 8.01], [1.134, 7.083, 10.98], [3.822, 2.274, 10.268], [6.891, 1.841, 11.807], [8.192, 1.866, 5.954], [3.92, 1.461, 11.71], [2.261, 3.598, 6.026], [1.491, 7.031, 9.385], [8.988, 4.465, 5.799], [0.508, 4.194, 10.856], [6.531, 4.841, 11.17], [3.928, 2.414, 24.28], [6.784, 0.963, 17.128], [2.639, 4.167, 24.65], [5.485, 7.932, 19.268], [1.262, 4.166, 23.181], [0.14, 9.416, 22.884], [7.92, 5.909, 22.69], [7.914, 9.411, 22.689], [1.701, 0.798, 16.925], [3.925, 9.414, 24.281], [2.987, 5.822, 13.268], [5.393, 5.915, 22.883], [5.079, 7.664, 24.702], [6.716, 4.229, 21.067], [2.666, 9.414, 22.698], [5.333, 4.102, 19.322], [1.458, 7.724, 20.994], [0.232, 3.916, 19.123], [7.244, 6.244, 16.614], [7.884, 7.663, 24.642], [7.055, 0.69, 20.883], [4.325, 0.128, 17.513], [1.262, 7.667, 23.182], [9.247, 7.568, 20.907], [2.634, 0.664, 24.652], [2.794, 9.289, 20.573], [10.104, 2.541, 17.658], [3.93, 5.914, 24.278], [8.76, 6.83, 18.664], [6.514, 4.166, 23.176], [1.952, 0.596, 21.005], [10.325, 7.667, 24.706], [5.081, 4.165, 24.703], [2.636, 7.667, 24.654], [9.724, 1.811, 20.002], [0.994, 5.852, 19.266], [9.173, 9.414, 24.273], [2.67, 5.918, 22.697], [0.143, 2.416, 22.884], [5.389, 9.416, 22.886], [3.299, 4.762, 18.664], [9.175, 2.415, 24.274], [5.885, 0.747, 18.869], [0.163, 0.779, 18.494], [5.076, 0.665, 24.705], [2.809, 2.476, 20.589], [7.883, 0.667, 24.638], [10.323, 0.665, 24.702], [0.068, 7.699, 19.258], [6.948, 9.367, 18.958], [7.886, 4.167, 24.651], [6.714, 7.774, 21.036], [6.506, 0.666, 23.173], [7.917, 2.423, 22.69], [8.147, 9.319, 20.586], [0.146, 5.917, 22.889], [10.328, 4.164, 24.704], [9.153, 4.379, 20.314], [1.26, 0.666, 23.18], [9.175, 5.913, 24.276], [3.28, 5.86, 16.068], [6.212, 5.982, 19.273], [6.509, 7.666, 23.172], [3.85, 7.378, 20.299], [2.627, 5.774, 20.514], [9.67, 5.188, 15.21], [1.445, 4.138, 16.827], [2.668, 2.412, 22.698], [7.927, 6.022, 20.466], [5.39, 2.416, 22.885], [8.048, 2.602, 20.608], [1.418, 4.052, 21.034], [0.768, 2.42, 14.843], [2.941, 10.292, 15.032], [5.176, 4.559, 17.152], [10.309, 8.028, 11.202], [2.467, 1.676, 14.791], [1.016, 5.578, 11.549], [4.44, 2.118, 19.474], [3.112, 4.448, 16.892], [4.011, 4.266, 20.901], [5.438, 6.258, 16.228], [8.3, 1.495, 12.563], [3.451, 2.868, 15.755], [1.928, 9.232, 18.617], [10.039, 3.507, 15.987], [0.116, 7.582, 17.182], [4.714, 7.622, 17.42], [8.816, 7.754, 15.115], [5.973, 8.077, 15.139], [7.476, 8.762, 14.416], [9.597, 4.777, 17.548], [9.191, 6.478, 16.672], [2.846, 9.87, 16.945], [4.505, 5.948, 12.912], [4.601, 9.782, 19.928], [9.878, 9.659, 19.572], [6.833, 2.667, 19.039], [7.78, 0.005, 14.953], [9.344, 0.223, 17.081]]}, "structure_after_r2SCAN": {"cell_angstrom": [10.5, 10.5, 30.0], "elements": "O O O O O O O O Si O Si O O O Si O Si O O Si O Si O O Si Si Si O O O Si O O O Si O Si O O O Si O O O O O O O O Si Si Si Si O Si O O O O Si O O Si O Si O Si O O O Si Si Hf O O Hf Hf O O O O Hf O O O O O Hf O Hf O O O O Hf O O Hf O Hf O Hf O O O O O O Hf O O O O Hf Hf Hf O Hf O O Hf O O O Hf O Hf O O O Hf Hf O O Hf O Hf O O O Hf O Hf O O O O O Ta O O V O Ta O O O Ta O O O O Ta O Ta Ta V O O O O O", "tags": "0010101011011011001010000001111001010101011010001010001011110011101010112121222212122121111211212112121222112222121121221121221221221121111212111111111111111111111111111111", "positions_angstrom": [[5.346, 7.885, 5.613], [6.791, 5.822, 6.014], [6.44, 8.088, 9.98], [0.037, 2.566, 6.829], [5.608, 5.926, 14.335], [3.437, 4.273, 8.248], [7.126, 3.528, 11.764], [1.665, 0.792, 5.861], [2.85, 9.229, 10.714], [6.931, 1.021, 10.414], [1.586, 2.216, 6.623], [7.228, 6.293, 11.832], [1.448, 9.765, 10.005], [2.336, 8.826, 7.36], [8.23, 0.666, 9.503], [1.605, 3.564, 9.859], [7.77, 0.373, 6.462], [4.191, 5.452, 5.99], [7.038, 4.94, 9.66], [1.474, 7.513, 7.836], [3.57, 10.46, 11.45], [8.383, 5.905, 6.283], [7.542, 0.557, 8.058], [5.347, 9.317, 7.81], [9.937, 8.491, 6.073], [5.214, 8.133, 8.924], [2.143, 9.734, 5.999], [0.048, 3.079, 11.911], [1.951, 2.772, 18.782], [3.866, 8.503, 9.701], [10.457, 9.605, 10.692], [5.153, 6.782, 8.009], [8.458, 3.424, 8.149], [3.055, 2.034, 13.003], [2.932, 2.97, 9.063], [10.479, 0.28, 11.847], [5.375, 6.476, 6.412], [7.493, 8.891, 12.32], [8.534, 5.994, 7.909], [2.343, 8.009, 11.673], [9.028, 3.075, 6.651], [5.465, 1.6, 12.35], [9.721, 4.793, 10.051], [8.937, 9.77, 6.163], [4.998, 4.995, 11.536], [9.098, 7.178, 5.537], [3.725, 9.862, 5.558], [1.899, 6.135, 7.056], [9.136, 9.825, 9.756], [8.52, 4.809, 9.019], [6.594, 7.782, 11.564], [2.922, 4.879, 6.817], [5.168, 9.394, 6.181], [10.449, 7.977, 7.528], [8.403, 1.316, 16.08], [0.84, 8.941, 5.294], [5.092, 7.733, 12.232], [9.311, 1.795, 10.035], [8.782, 2.779, 15.389], [9.722, 1.711, 11.628], [6.382, 10.398, 5.748], [2.355, 1.893, 8.01], [1.167, 7.11, 10.982], [3.822, 2.314, 10.282], [6.935, 1.922, 11.774], [8.192, 1.866, 5.954], [3.946, 1.509, 11.739], [2.261, 3.598, 6.026], [1.51, 7.047, 9.385], [8.988, 4.465, 5.799], [0.528, 4.228, 10.84], [6.595, 4.921, 11.194], [4.251, 2.881, 24.071], [7.118, 1.429, 17.005], [2.962, 4.634, 24.441], [5.776, 8.412, 19.12], [1.585, 4.633, 22.971], [0.463, 9.884, 22.674], [8.243, 6.376, 22.48], [8.237, 9.878, 22.48], [2.013, 0.962, 16.584], [4.247, 9.881, 24.071], [3.131, 5.992, 13.294], [5.716, 6.382, 22.673], [5.401, 8.131, 24.492], [7.033, 4.702, 20.86], [2.989, 9.882, 22.488], [5.641, 4.564, 19.145], [1.751, 8.18, 20.789], [0.52, 4.312, 18.854], [7.414, 6.808, 16.519], [8.207, 8.13, 24.432], [7.4, 1.158, 20.671], [4.662, 0.665, 17.418], [1.584, 8.134, 22.973], [9.552, 8.036, 20.7], [2.956, 1.132, 24.442], [3.074, 9.754, 20.36], [10.507, 2.927, 17.353], [4.253, 6.381, 24.069], [9.041, 7.248, 18.492], [6.836, 4.633, 22.966], [2.241, 1.069, 20.804], [10.648, 8.134, 24.496], [5.403, 4.632, 24.493], [2.959, 8.134, 24.444], [10.051, 2.322, 19.675], [1.268, 6.293, 19.062], [9.496, 9.881, 24.064], [2.993, 6.385, 22.487], [0.465, 2.884, 22.675], [5.712, 9.884, 22.676], [3.525, 5.16, 18.49], [9.498, 2.883, 24.064], [6.218, 1.231, 18.736], [0.551, 1.152, 18.176], [5.399, 1.133, 24.495], [3.097, 2.938, 20.367], [8.206, 1.134, 24.428], [10.646, 1.132, 24.492], [0.358, 8.126, 19.033], [7.247, 9.813, 18.76], [8.209, 4.635, 24.441], [7.018, 8.253, 20.833], [6.829, 1.133, 22.963], [8.24, 2.89, 22.48], [8.473, 9.781, 20.37], [0.468, 6.384, 22.68], [10.65, 4.631, 24.494], [9.469, 4.852, 20.092], [1.582, 1.133, 22.971], [9.497, 6.38, 24.066], [3.54, 6.366, 15.96], [6.472, 6.479, 19.094], [6.832, 8.133, 22.962], [4.128, 7.833, 20.083], [2.892, 6.236, 20.315], [9.868, 5.624, 15.012], [1.654, 4.72, 16.668], [2.991, 2.879, 22.489], [8.229, 6.476, 20.265], [5.713, 2.884, 22.675], [8.403, 3.083, 20.393], [1.715, 4.488, 20.805], [1.065, 2.835, 14.763], [3.557, 10.577, 14.99], [5.451, 5.089, 17.028], [10.343, 8.055, 11.2], [2.707, 1.949, 14.921], [1.061, 5.599, 11.541], [4.775, 2.596, 19.338], [3.316, 4.905, 16.743], [4.308, 4.756, 20.699], [5.614, 6.756, 16.07], [8.347, 1.538, 12.496], [3.665, 3.29, 15.738], [2.258, 9.697, 18.43], [10.251, 3.907, 15.742], [0.348, 7.954, 16.965], [4.774, 8.338, 17.21], [8.976, 8.157, 14.941], [6.13, 8.468, 14.942], [7.649, 9.141, 14.222], [9.739, 5.124, 17.342], [9.396, 6.872, 16.491], [3.479, 10.028, 16.79], [4.634, 6.13, 12.883], [4.917, 10.237, 19.806], [10.192, 10.114, 19.335], [7.154, 3.16, 18.858], [7.938, 0.364, 14.82], [9.656, 0.63, 16.831]]}, "run_times": ["melt and quench of 2 cells with the learned potential PET-MAD, 64 runs (172 atoms): 2,149 to 5,078 s each on 4 vCPUs (AMD EPYC, Intel Xeon).", "r²SCAN relaxation, 128 runs (172 atoms): 144 to 738 s each on 16 vCPUs (AMD EPYC, Intel Xeon).", "HSE06 single point, 4 runs (172 atoms): 580 to 1,245 s each on 16 vCPUs (AMD EPYC, Intel Xeon)."]}